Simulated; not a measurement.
{"formula": "Mn2CuSb3", "space_group": "P-4m2", "property": "optical response and colour of a metal", "method": {"name": "r²SCAN", "program": "dft", "known_error": "In our tests on 21 metals, its reflectance near 633 nm missed the measured one by 4 percentage points in the median, but by 19 to 28 in copper, TiN and AuAl₂, and in an earlier test by 38 in VN."}, "notes": ["The spectrum is that of independent particles, without local fields or spin–orbit coupling. The free electrons' damping isn't calculated, but taken as 0.1 eV. The transitions between bands are smeared by 0.1 eV, and their lifetimes, which would smooth peaks and dips, are left out.", "A reflectance is a flat surface's at normal incidence, and the colour is that of its mirror reflection in daylight. They and ε are means over polarisations. The film is free-standing and has that mean ε, and the sunlight is AM1.5G. The sphere is far smaller than the wavelength, and a value for a range is a mean over photon energy. The dip is the lowest clear local minimum from 390 to 750 nm, and its place is only rough.", "These are the figures of the magnetic order that is given, and can change much with that order. The plasma energy and colour can be far off if the moments are false.", "The lowest plasmon is taken as the first energy at which ε₁ rises through zero with an ε₂ under 2, or under 5 if that zero is sharp. The strongest peak of energy loss can lie far higher. Over 8 eV ε₁ often grazes zero, so the plasmon can be many eV wide, and another zero could have counted. Its energy hasn't been tested against measurement.", "The remaining notes are on the crystal's structure and ground state.", "r²SCAN can give a metal moments that are too large, or that the real one lacks, and can choose the wrong order.", "r²SCAN's large moments on Mn made several metals' volumes over 5% too large in our tests."], "structure": {"cell": {"a": 3.834, "c": 7.865}, "sites": [["Mn", "2g", 0, 0.5, 0.2608], ["Cu", "1a", 0, 0, 0], ["Sb", "1b", 0.5, 0.5, 0], ["Sb", "2g", 0, 0.5, 0.6273]], "relaxed_in": "r²SCAN", "starting_structure": "a calculated one from the Alexandria database"}, "values": {"unscreened_plasma_energy_of_free_electrons_eV": 4.87, "least_unscreened_plasma_energy_over_polarisations_eV": 3.67, "polarisation_of_plasmon_and_onset": "across c", "lowest_plasmon_eV": 16.36, "interband_onset_eV": null, "reflectance_percent": {"450 nm": 59, "550 nm": 52, "633 nm": 62, "650 nm": 63}, "permittivity_at_633_nm": {"ε1": -7.1, "ε2": 22}, "dip_in_reflectance": {"wavelength_nm": 550, "reflectance_percent": 52}, "interband_ε2": {"0.5 eV": 77, "0.75 eV": 67, "1 eV": 46, "1.25 eV": 34, "1.5 eV": 30, "2 eV": 20, "3 eV": 19, "5 eV": 8.7}, "plasmonic_quality_−ε1/ε2_at_633_nm": 0.33, "colour_CIELAB": {"L*": 79, "a*": 6, "b*": -3, "C*": 7}, "sunlight_absorbed_by_an_opaque_piece_percent": 36, "daylight_through_a_10_nm_film_percent": 22, "width_of_hyperbolic_range_eV": 0.0, "absorption_of_a_small_sphere_in_water_um2_per_um3": {"400 to 700 nm": 12, "700 to 1350 nm": 4.2}, "mean_interband_ε2_from_800_to_2500_nm": 50}, "ground_state": {"method": "r²SCAN", "program": "dft", "energy_above_hull_meV_per_atom": 161, "magnetic_order": "antiferromagnetic"}, "notes_on_the_results": {"notes": ["The free electrons' plasma energy is 4.87 eV (5.4 across c and 3.7 along c). The plasmon is given for light polarised across c, where the crystal conducts best. That polarisation's ε₁ first rises through zero at 2.31 eV, but with an ε₂ of 19 that is too damped to count as a plasmon. The lowest zero that is sharp, or has little loss, is the plasmon at 16.36 eV.", "Up to 8 eV, the mean ε₂ of the transitions between bands has a local peak of 23 at 2.6 eV. For light polarised across c, the ε₂ of the transitions between bands is already over 1 at 0.3 eV, the lowest energy that is looked at, so no onset is given. A clear window, in which it stays under 1 just above the plasmon, is looked for only where the plasmon lies under 5 eV.", "The absorption of a small sphere of it in water has no strong, clear peak between 0.5 and 5 eV, but rises to 61 μm² per μm³ by 5 eV. The sphere's plasmon needs ε₁ near −3.5 and a small ε₂.", "From 0.38 eV to 0.73 eV, ε₁ is negative for one polarisation and positive for another, and that is the widest of several such stretches. But to count as hyperbolic it has to be larger in size than ε₂ in both, and no such range is 0.05 eV wide. Within that stretch it comes nearest at 0.52 eV, where ε is −61 + 93i across c and 20 + 96i along c."]}, "run_times": {"this_property": ["r²SCAN single point with independent-particle optics (6 atoms, 784 k-points, 196-point k-mesh for the optics, 93 bands, k·p interpolation between the k-points, spin-polarised): 4.0 min on 4 vCPUs (Intel Xeon)."]}}